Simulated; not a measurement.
{"formula": "RbK3Cd2H8", "space_group": "P-3m1", "property": "effective masses", "method": {"name": "r²SCAN without spin–orbit coupling or phonons, as the bare bands' conductivity masses, averaged over each edge's carriers at 300 K", "program": "The DFT code and BoltzTraP2 26.3.1", "known_error": "We have no test on bands as narrow as its holes', whose masses depend strongly on the functional, and whose real carriers often hop as small polarons, while in our tests the electrons' masses of 12 semiconductors were 8% off HSE06's."}, "notes": ["A carrier's mass is the harmonic mean over directions.", "The distance to the next band is the least at one k-point, among the states within 0.1 eV of the edge.", "Coordinates of k are in the reciprocal axes of the conventional cell.", "The remaining notes are on the crystal's structure and ground state.", "The gap in r²SCAN is typically 20 to 30% too narrow, by our tests."], "structure": {"cell": {"a": 6.066, "c": 9.179}, "sites": [["Rb", "1a", 0, 0, 0], ["K", "1b", 0, 0, 0.5], ["K", "2d", "1/3", "2/3", 0.2445], ["Cd", "2d", "1/3", "2/3", 0.7079], ["H", "2d", "1/3", "2/3", 0.513], ["H", "6i", 0.1696, 0.8304, 0.7724]], "relaxed_in": "r²SCAN", "starting_structure": "a calculated one from the Alexandria database"}, "values": {"electron_mass_mₑ": 1.2, "electron_density_of_states_mass_mₑ": 1.1, "effective_density_of_conduction_states_at_300_K_per_cm3": 2.9e+19, "conduction_bottom_at": "Γ", "distance_to_the_next_conduction_band_eV": 1.2, "hole_mass_mₑ": 3.6, "hole_masses_by_direction_mₑ": {"in the ab plane": 3.9, "along c": 3.2}, "hole_density_of_states_mass_mₑ": 7.6, "effective_density_of_valence_states_at_300_K_per_cm3": 5.2e+20, "valence_top_at": "near k = (0.07, 0.07, 0)", "distance_to_the_next_valence_band_eV": 0.19}, "ground_state": {"method": "r²SCAN", "program": "dft", "energy_above_hull_meV_per_atom": 53, "magnetic_order": "none"}, "notes_on_the_results": {"notes": ["The valence band comes within 0.02 eV of its top at Γ too."]}, "run_times": {"this_property": ["r²SCAN single point with band energies, 2 runs (14 atoms, 36 k-points): 9 s (bands at 12 k-points) and 14 s (bands at 31 k-points) on 4 vCPUs (Intel Xeon).", "r²SCAN single point with band energies, 3 runs (14 atoms, 36 k-points): from 11 s (bands at 163 k-points) to 14 s (bands at 320 k-points) on 16 vCPUs (Intel Xeon), summing to 39 s.", "BoltzTraP2, band interpolation and Boltzmann transport (14 atoms, 6 bands, 178 irreducible k-points): 3 s on 4 vCPUs (AMD EPYC).", "Together these used 12 vCPU-minutes."]}}